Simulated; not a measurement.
{"material": "amorphous Si₆₃Al₃₇ oxynitride with 37% N", "nominal_atomic_percent": {"Al": 14.62, "N": 22.38, "O": 38.12, "Si": 24.88}, "how_its_cells_were_made": "The learned potential PET-MAD-S 1.6 cooled 6 melts of about 101 atoms (starting temperature 3900 to 4200 K) at 85 to 92 K/ps, with its pressure corrected to DFT's, to 45% of their starting temperature, and then to 300 K in a few ps. VASP, in r²SCAN+rVV10 without spin, then relaxed each glass's atoms and volume at 0 K. Springs kept the hot anions from pairing. So fast a quench leaves more disorder than a real glass has, and the composition may really crystallise or unmix.", "cells": 6, "density": {"method": "The volume that VASP's r²SCAN+rVV10 gave after the learned potential's quench.", "known_error": "It was 4% from the measured density (root mean square) in 45 oxide glasses and dense films.", "g_per_cm3": 2.93}, "thermal_conductivity": {"method": "Calculated by the harmonic theory of Allen and Feldman, in r²SCAN+rVV10 without spin, by our plane-wave PAW DFT code. That relaxed each cell's atoms again at its volume, to 0.003 eV/Å, and found its force constants by perturbation theory, at 500 eV and Γ. They were interpolated to 4×4×4 wavevectors, with the long-ranged forces of the Born charges. A mode's diffusivity sums its couplings to the others by the heat flux, and we gave that sum's delta function a Gaussian's standard deviation of 1.6 meV, which is four spacings of the lower half of the modes. The modes have Bose–Einstein statistics, and the structure is frozen at every temperature. Anharmonicity, the long free paths of sound waves, any electrons' heat and a film's interfaces are left out.", "known_error": "It usually reads low, and it failed its check on films. For about 55 bulk oxide glasses at room temperature, it gave a median 0.8 of the measured value, and 0.65 to 1.1 for eight in ten. About a quarter of those were measured as diffusivities, which we multiplied by our own heat capacities. For 19 oxide and nitride films the median was 0.8 too, but that range was 0.5 to 1.6, and it predicted the changes between one laboratory's films no better than assuming none. In–Zn and In–Ga–Zn oxides read 0.45 to 0.75, and no oxide of Hf or Zr could be checked. Other temperatures are nearly unchecked, and the cold values can be much lower still, as Si₃N₄'s was at 100 K.", "numerical_tests": "In tests on three to fourteen oxide cells each, other k-points, a higher cutoff or HSE06 moved the value at 300 K by under 2%. Twice the atoms moved Al₂O₃'s by 2%, and SiO₂'s by −1 ± 8%. VASP's force constants, with our own sum, agreed within 3% in two cells.", "cautions": ["Some of these results are doubtful; see the notes after them."], "at_300_k_w_per_m_k": 1.23, "its_standard_error_over_the_cells": 0.01, "by_cell_at_300_k_w_per_m_k": {"1": 1.21, "2": 1.21, "3": 1.25, "4": 1.23, "5": 1.26, "6": 1.2}, "thermal_diffusivity_at_300_k_mm2_per_s": 0.57, "by_temperature_w_per_m_k": {"100 K": 0.485, "150 K": 0.756, "200 K": 0.961, "250 K": 1.11, "300 K": 1.23, "400 K": 1.38, "500 K": 1.47, "600 K": 1.53}, "notes_on_the_results": {"cautions": ["In cell 4, halving or doubling the Gaussian changes the value at 100 K by 13%."]}}, "minimum_thermal_conductivity": {"method": "Cahill and Pohl's formula, for comparison, with the speeds of sound from Voigt's averages of VASP's r²SCAN+rVV10 elastic constants. For those a learned potential proposed how the ions follow a strain.", "known_error": "For about 75 oxides and nitrides, the value at 300 K was a median 1.0 times the measured one, and 0.7 to 1.6 for eight in ten. Such cells' Young's moduli average about a fifth under the measured ones, so the speeds are probably a tenth low.", "longitudinal_and_transverse_speeds_km_per_s": [8.08, 4.64], "at_300_k_w_per_m_k": 1.4, "at_high_temperature_w_per_m_k": 1.9}, "thermodynamics": {"method": "Our harmonic sums over the same r²SCAN+rVV10 modes of our DFT code, at constant volume.", "known_error": "They weren't checked against measurements. They leave out anharmonicity, expansion, the glass transition and the configurational entropy.", "heat_capacity_j_per_g_k": {"100 K": 0.209, "150 K": 0.369, "200 K": 0.512, "250 K": 0.633, "300 K": 0.734, "400 K": 0.883, "500 K": 0.98, "600 K": 1.04}, "vibrational_entropy_at_300_k_j_per_k_and_mole_of_atoms": 12.1, "zero_point_energy_mev_per_atom": 103.0}, "vibrations": {"method": "Our sums over the same harmonic r²SCAN+rVV10 modes and Allen–Feldman diffusivities of our DFT code, with the cells pooled. A participation ratio is 1 where all atoms share a mode's energy equally.", "known_error": "They weren't checked against measurements. In four cells of various glasses, VASP's wavenumbers agreed within about 5 cm⁻¹ (root mean square). So small a cell describes the lowest band poorly, and overstates a localised mode's participation ratio.", "columns": ["per cent of the modes", "their mean diffusivity in mm²/s", "per cent of the conductivity at 300 K", "their mean participation ratio at Γ", "per cent of the infrared intensity at Γ, by the Born charges of every cell"], "by_wavenumber_per_cm": {"0 to 100": [2.2, 1.423, 9.0, 0.29, 0.2], "100 to 200": [9.7, 0.795, 21.9, 0.46, 1.0], "200 to 300": [13.1, 0.674, 23.2, 0.48, 2.5], "300 to 400": [13.8, 0.59, 19.1, 0.49, 5.3], "400 to 500": [11.5, 0.474, 11.1, 0.47, 7.4], "500 to 600": [9.0, 0.406, 6.3, 0.39, 8.0], "600 to 700": [8.5, 0.348, 4.1, 0.35, 9.0], "700 to 800": [8.3, 0.235, 2.2, 0.28, 13.6], "800 to 900": [6.8, 0.205, 1.2, 0.2, 17.7], "900 to 1000": [6.4, 0.189, 0.8, 0.15, 14.4], "1000 to 1100": [6.4, 0.219, 0.7, 0.16, 13.7], "1100 to 1200": [3.8, 0.258, 0.4, 0.1, 6.3], "1200 to 1300": [0.4, 0.106, 0.0, 0.02, 0.8], "1300 to 1400": [0.1, 0.022, 0.0, 0.02, 0.1]}}, "dielectric_response": {"method": "Perturbation theory in r²SCAN+rVV10 by our DFT code, on a shifted 2×2×2 mesh, with the ions' part from the harmonic modes at Γ. One soft mode can dominate that part in a cell, so these are medians over every cell.", "known_error": "These weren't themselves checked against measurements. In 356 oxide cells both constants were a median 2% above those of a method in VASP, whose static constant erred by about 25% against measured oxides. That one was 1.6 to 1.8 times too high for five of nine films with much La or Zr, and only 0.4 to 0.6 of the four highest measured constants, those of Nb₂O₅, SrTa₂O₆, LaLuO₃ and a bismuth borate.", "electronic_dielectric_constant": 3.14, "static_dielectric_constant": 7.73, "mean_born_charges_e": {"Al": 2.81, "N": -2.21, "O": -1.87, "Si": 3.21}}, "run_times": ["r²SCAN+rVV10 relaxation, perturbation theory with a field and Allen–Feldman sums in our DFT code, 6 runs (99 to 104 atoms): 333 to 422 s each on 16 vCPUs (AMD EPYC)."]}